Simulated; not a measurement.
{"material": "amorphous SiO₂/largely crystalline HfO₂ with an oxide layer of 50% Ba and 50% Tl", "family": "dipole layers between amorphous silica and largely crystalline hafnia", "design": {"dopant": "Tl", "codopant": "Ba", "share": 50}, "added_cations_1e14_per_cm2": {"Ba": 3.63, "Tl": 3.63}, "method": "Learned potentials made this structure. NEP89 quenched the two films, and PET-MAD relaxed them, and then, with every mass set to 25 u, melted the middle of the stack at 5000 K, held it at 3200 K for 4.5 ps, cooled it to 1400 K in 9 ps and then to 100 K, and relaxed it. r²SCAN at 500 eV (PAW, Γ point, dipole correction) then relaxed it for up to 12 steps, towards 0.12 eV/Å. Atoms tagged 0 stayed where the potentials put them, and those tagged 2 moved as one body. The undoped stacks' and crystalline oxides' values were calculated beforehand in the DFT code, with the same PAW files. A threshold shift is the vacuum step of a blank, which is the same stack with a layer of HfO₂, less this stack's.", "check_against_measurements": "This method missed its check: for six elements, differences between mean shifts were 0.32 V off, where 0.25 was allowed and predicting no change gives 0.44. That supports a large change's direction, and not its size. The other quantities are unchecked. No measured shift was compared for Ba. No measured shift was compared for Tl.", "limits": "There is no silicon channel, gate metal or fixed charge, and the layer was put at the interface by hand. The potentials have no explicit long-range electrostatics. PET-MAD's energies favour large dipoles more than r²SCAN's do, so it probably exaggerates differences between layers. The slab's free faces can set its gap. The melt's height is fixed by an assumed volume for each oxide, which the added thickness mostly repeats.", "note": "This is one small glass. Its step scatters from glass to glass by 0.6 to 1.2 V, depending on the layer, so only the mean of many is a prediction. A state's shares are as the DFT code divides it among the atoms, and another division would give other shares.", "zero_of_the_shifts": "The blank only adds HfO₂ to HfO₂, which should shift nothing, yet its vacuum step lies 0.26 ± 0.05 V from that of the stack with no layer, for an unknown cause. So the zero of these shifts is unsure by about that much, and those from the blank were mostly more negative than the measured ones.", "threshold_shift_of_all_cells_V": {"mean": -1.198, "standard_error": 0.087, "cells": 123, "mean_from_the_stack_with_no_layer": -0.944}, "r2SCAN": {"vacuum_step_hafnia_less_silica_eV": -0.606, "slab_gap_eV": 3.256, "highest_filled_state_shares": {"Si": 0.01, "O": 0.65, "Hf": 0.03, "Ba": 0.0, "Tl": 0.31}, "lowest_empty_state_shares": {"Si": 0.02, "O": 0.36, "Hf": 0.05, "Ba": 0.03, "Tl": 0.55}, "threshold_shift_V": -0.79, "largest_force_left_eV_per_angstrom": 0.088, "dopants": {"Ba": {"effective_coordination_number": 5.21, "oxygen_bond_angstrom": 2.693, "share_of_its_oxygens_on_Si": 0.57, "share_of_its_oxygens_on_Hf": 0.52}, "Tl": {"effective_coordination_number": 3.73, "oxygen_bond_angstrom": 2.631, "share_of_its_oxygens_on_Si": 0.31, "share_of_its_oxygens_on_Hf": 0.77}}, "Si_O_Si_bridges": 44, "oxygens_on_one_Si": 8, "O_O_bonds": 0}, "structure_from_the_learned_potentials": {"cell_angstrom": [10.5, 10.5, 29.0], "elements": "Si O O Si O O O O O O O O O O Si O O O O Si O Si O Si O O O Si O O Si O Si Si O O O O O Si O O Si Si Si Si Si O O O O O O Si Si O O O Si Si Si Si O O O O O O Si Si O O O O Hf O O Hf Hf O O Hf O O O O O Hf Hf O O Hf Hf O O Hf O O O O O Hf O O O Hf Hf Hf O O Hf O O O Hf O O O O O O O O Hf O Hf Hf Hf Hf O O O O O O O O Hf Hf Hf Hf O O O Ba O Ba O Tl Tl O O Tl Tl O O Ba Ba", "tags": "10011111001101001000000010101101100110010001010000011001001111001111100122122122222111111222112121112121222112121222112211221121211122121222111111111111111111", "positions_angstrom": [[5.591, 5.166, 9.77], [6.033, 1.217, 6.194], [3.886, 8.082, 8.51], [3.104, 3.506, 10.804], [1.817, 8.667, 13.706], [0.932, 6.775, 11.859], [9.902, 0.77, 9.704], [5.445, 6.643, 10.437], [4.447, 2.524, 7.92], [1.002, 2.716, 5.157], [3.087, 3.138, 12.401], [0.421, 2.77, 11.192], [8.086, 0.843, 7.88], [1.597, 7.495, 9.659], [3.244, 1.565, 8.45], [6.092, 9.52, 7.726], [2.189, 4.849, 10.571], [9.304, 9.105, 7.928], [6.905, 5.936, 5.922], [1.547, 9.244, 5.761], [5.449, 5.414, 8.173], [9.769, 4.477, 8.39], [0.288, 3.91, 7.289], [2.596, 6.413, 5.884], [8.314, 2.391, 11.308], [10.462, 9.365, 5.482], [7.976, 9.61, 10.151], [6.982, 0.121, 6.896], [6.03, 8.248, 12.414], [7.018, 4.596, 10.296], [2.14, 1.703, 5.772], [8.594, 4.906, 12.364], [4.984, 7.959, 11.266], [4.805, 9.402, 8.697], [7.857, 9.764, 5.828], [9.188, 3.213, 9.127], [3.445, 7.701, 11.77], [8.753, 5.523, 7.699], [1.642, 5.239, 5.286], [3.294, 2.167, 13.733], [5.622, 3.816, 6.021], [9.032, 7.354, 5.865], [8.516, 5.862, 6.135], [7.61, 3.871, 11.659], [4.952, 2.414, 6.37], [1.531, 10.245, 13.112], [9.152, 8.893, 6.293], [4.192, 6.049, 5.864], [2.104, 0.169, 5.22], [2.278, 7.878, 5.179], [9.487, 4.816, 5.274], [2.868, 2.152, 9.917], [2.873, 0.639, 13.299], [5.515, 5.344, 6.537], [2.284, 7.912, 8.261], [5.066, 9.328, 10.303], [2.138, 6.531, 7.439], [2.01, 1.713, 7.408], [8.805, 10.298, 8.976], [1.928, 8.095, 12.141], [1.171, 6.061, 10.342], [9.7, 2.254, 10.35], [3.814, 0.082, 8.288], [1.738, 9.137, 7.364], [10.388, 5.493, 9.576], [1.427, 9.566, 11.583], [4.536, 4.102, 10.356], [6.059, 4.041, 15.256], [6.24, 2.884, 14.202], [0.465, 4.179, 5.699], [3.65, 2.209, 5.422], [4.87, 1.941, 14.083], [7.234, 10.107, 23.777], [1.986, 3.096, 23.794], [7.33, 8.51, 19.645], [1.986, 10.101, 23.782], [4.43, 6.593, 23.843], [2.256, 8.554, 19.751], [5.859, 3.096, 22.303], [9.674, 3.1, 23.84], [7.234, 3.104, 23.77], [0.614, 10.102, 22.31], [9.675, 6.603, 23.834], [2.41, 2.799, 14.927], [9.169, 8.133, 18.748], [8.47, 10.422, 19.308], [3.079, 2.17, 17.686], [2.039, 4.618, 19.694], [7.477, 4.663, 19.717], [1.986, 6.603, 23.793], [4.43, 3.091, 23.838], [0.616, 3.103, 22.319], [1.307, 2.753, 16.759], [0.758, 10.157, 20.181], [9.999, 4.851, 22.025], [7.151, 1.393, 19.648], [2.022, 8.349, 21.83], [0.318, 0.575, 13.67], [1.14, 6.514, 19.989], [7.494, 1.859, 14.457], [7.271, 8.351, 21.825], [10.417, 6.629, 18.155], [9.997, 8.352, 22.019], [6.406, 6.622, 20.112], [2.025, 4.854, 21.837], [8.529, 8.352, 23.407], [3.278, 1.344, 23.416], [2.066, 1.411, 19.65], [3.212, 10.288, 19.364], [7.272, 4.859, 21.821], [4.702, 3.201, 18.555], [4.429, 10.094, 23.841], [3.851, 7.588, 19.335], [9.675, 10.102, 23.833], [8.525, 1.351, 23.404], [7.269, 1.352, 21.819], [0.724, 1.244, 18.019], [4.311, 7.142, 16.471], [9.998, 1.354, 22.02], [4.742, 1.344, 22.019], [1.058, 4.5, 17.792], [5.96, 3.125, 20.235], [4.748, 4.848, 22.028], [3.278, 8.343, 23.416], [8.355, 2.914, 19.309], [5.057, 6.566, 18.19], [8.526, 4.851, 23.408], [10.136, 9.964, 18.317], [5.86, 10.097, 22.308], [0.833, 3.087, 20.213], [6.161, 4.736, 18.159], [8.965, 5.56, 18.886], [2.022, 1.356, 21.831], [4.746, 8.345, 22.025], [3.642, 5.009, 18.493], [7.236, 6.602, 23.786], [10.246, 6.662, 16.229], [0.616, 6.602, 22.316], [5.865, 6.598, 22.313], [3.281, 4.844, 23.421], [9.152, 0.666, 14.819], [6.109, 10.053, 20.205], [5.896, 1.595, 18.086], [6.366, 8.211, 17.961], [0.266, 3.888, 13.35], [8.396, 9.727, 13.708], [8.431, 7.536, 11.663], [9.341, 10.117, 16.465], [8.301, 4.183, 16.477], [2.128, 6.434, 15.482], [3.362, 2.992, 20.062], [1.136, 8.48, 18.07], [5.265, 6.215, 14.392], [8.177, 7.898, 15.635], [10.22, 2.418, 15.588], [6.377, 3.388, 12.624], [6.678, 0.3, 12.146], [4.592, 10.004, 17.272]]}, "structure_after_r2SCAN": {"cell_angstrom": [10.5, 10.5, 29.0], "elements": "Si O O Si O O O O O O O O O O Si O O O O Si O Si O Si O O O Si O O Si O Si Si O O O O O Si O O Si Si Si Si Si O O O O O O Si Si O O O Si Si Si Si O O O O O O Si Si O O O O Hf O O Hf Hf O O Hf O O O O O Hf Hf O O Hf Hf O O Hf O O O O O Hf O O O Hf Hf Hf O O Hf O O O Hf O O O O O O O O Hf O Hf Hf Hf Hf O O O O O O O O Hf Hf Hf Hf O O O Ba O Ba O Tl Tl O O Tl Tl O O Ba Ba", "tags": "10011111001101001000000010101101100110010001010000011001001111001111100122122122222111111222112121112121222112121222112211221121211122121222111111111111111111", "positions_angstrom": [[5.616, 5.163, 9.769], [6.033, 1.217, 6.194], [3.886, 8.082, 8.51], [3.102, 3.53, 10.758], [1.79, 8.705, 13.596], [0.937, 6.754, 11.832], [9.916, 0.767, 9.692], [5.495, 6.636, 10.446], [4.447, 2.524, 7.92], [1.002, 2.716, 5.157], [3.086, 3.197, 12.355], [0.496, 2.805, 11.087], [8.086, 0.843, 7.88], [1.564, 7.495, 9.636], [3.244, 1.565, 8.45], [6.092, 9.52, 7.726], [2.216, 4.876, 10.484], [9.304, 9.105, 7.928], [6.905, 5.936, 5.922], [1.547, 9.244, 5.761], [5.449, 5.414, 8.173], [9.769, 4.477, 8.39], [0.288, 3.91, 7.289], [2.596, 6.413, 5.884], [8.402, 2.42, 11.323], [10.462, 9.365, 5.482], [7.964, 9.625, 10.132], [6.982, 0.121, 6.896], [5.983, 8.293, 12.438], [7.034, 4.551, 10.259], [2.14, 1.703, 5.772], [8.577, 4.938, 12.359], [4.993, 7.948, 11.261], [4.805, 9.402, 8.697], [7.857, 9.764, 5.828], [9.18, 3.194, 9.09], [3.443, 7.664, 11.705], [8.753, 5.523, 7.699], [1.642, 5.239, 5.286], [3.28, 2.14, 13.609], [5.622, 3.816, 6.021], [9.032, 7.354, 5.865], [8.516, 5.862, 6.135], [7.635, 3.878, 11.638], [4.952, 2.414, 6.37], [1.504, 10.252, 12.933], [9.152, 8.893, 6.293], [4.192, 6.049, 5.864], [2.104, 0.169, 5.22], [2.278, 7.878, 5.179], [9.487, 4.816, 5.274], [2.891, 2.143, 9.916], [2.843, 0.648, 13.103], [5.515, 5.344, 6.537], [2.284, 7.912, 8.261], [5.071, 9.314, 10.293], [2.138, 6.531, 7.439], [2.01, 1.713, 7.408], [8.813, 10.302, 8.971], [1.931, 8.084, 12.058], [1.158, 6.057, 10.317], [9.741, 2.262, 10.314], [3.814, 0.082, 8.288], [1.738, 9.137, 7.364], [10.376, 5.475, 9.574], [1.445, 9.53, 11.428], [4.55, 4.098, 10.328], [5.996, 3.944, 15.194], [6.217, 2.806, 14.131], [0.465, 4.179, 5.699], [3.65, 2.209, 5.422], [4.845, 1.878, 13.957], [7.233, 9.927, 23.559], [1.985, 2.916, 23.576], [7.348, 8.336, 19.438], [1.985, 9.92, 23.564], [4.428, 6.412, 23.625], [2.241, 8.377, 19.537], [5.857, 2.916, 22.085], [9.672, 2.919, 23.622], [7.232, 2.923, 23.552], [0.612, 9.921, 22.092], [9.674, 6.423, 23.616], [2.38, 2.719, 14.809], [9.19, 7.961, 18.553], [8.455, 10.248, 19.053], [3.058, 2.007, 17.502], [2.046, 4.442, 19.498], [7.474, 4.484, 19.512], [1.985, 6.423, 23.575], [4.428, 2.91, 23.62], [0.614, 2.922, 22.101], [1.281, 2.602, 16.608], [0.743, 9.975, 19.96], [9.997, 4.67, 21.807], [7.152, 1.221, 19.432], [2.021, 8.168, 21.612], [0.265, 0.566, 13.45], [1.142, 6.345, 19.777], [7.443, 1.753, 14.38], [7.269, 8.17, 21.607], [10.426, 6.451, 17.956], [9.996, 8.172, 21.801], [6.383, 6.445, 19.899], [2.024, 4.673, 21.619], [8.527, 8.171, 23.189], [3.277, 1.163, 23.198], [2.065, 1.235, 19.446], [3.2, 10.115, 19.182], [7.271, 4.678, 21.603], [4.704, 3.035, 18.34], [4.428, 9.913, 23.623], [3.854, 7.462, 19.084], [9.674, 9.921, 23.615], [8.524, 1.171, 23.186], [7.268, 1.171, 21.601], [0.72, 1.054, 17.809], [4.323, 6.993, 16.282], [9.996, 1.174, 21.802], [4.741, 1.164, 21.801], [1.058, 4.361, 17.602], [5.955, 2.949, 20.017], [4.746, 4.667, 21.81], [3.277, 8.162, 23.198], [8.351, 2.745, 19.081], [5.066, 6.384, 17.997], [8.524, 4.67, 23.19], [10.14, 9.787, 18.098], [5.858, 9.916, 22.09], [0.834, 2.913, 19.986], [6.168, 4.561, 17.954], [8.942, 5.407, 18.661], [2.021, 1.175, 21.613], [4.744, 8.164, 21.807], [3.647, 4.846, 18.297], [7.234, 6.422, 23.568], [10.236, 6.487, 16.02], [0.615, 6.421, 22.098], [5.863, 6.417, 22.095], [3.28, 4.664, 23.203], [9.124, 0.564, 14.66], [6.11, 9.872, 19.966], [5.899, 1.435, 17.87], [6.424, 7.998, 17.739], [0.236, 3.854, 13.291], [8.383, 9.687, 13.485], [8.462, 7.653, 11.792], [9.324, 9.932, 16.244], [8.324, 4.055, 16.319], [2.177, 6.313, 15.297], [3.367, 2.815, 19.859], [1.143, 8.303, 17.839], [5.276, 6.096, 14.198], [8.148, 7.698, 15.533], [10.194, 2.287, 15.434], [6.399, 3.346, 12.57], [6.615, 0.345, 12.037], [4.628, 9.806, 17.137]]}, "run_times": ["melt and quench of 2 cells with the learned potential PET-MAD, 64 runs (158 atoms): 1,939 to 5,186 s each on 4 vCPUs (AMD EPYC, Intel Xeon).", "r²SCAN relaxation, 123 runs (158 atoms): 122 to 1,612 s each on 16 vCPUs (AMD EPYC, Intel Xeon).", "HSE06 single point, 4 runs (158 atoms): 371 to 1,193 s each on 16 vCPUs (AMD EPYC, Intel Xeon)."]}